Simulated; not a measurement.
{"formula": "RbKPdAs", "space_group": "Ama2", "property": "magnetic ground state among collinear orders", "method": {"name": "r²SCAN+rVV10", "program": "dft", "known_error": "On metals with no moment on V to Ni or in an f shell in our tests, it told rightly whether a magnet has a net moment or is an antiferromagnet in 4 of 7, gave moments to 7 of 18 that have no magnetic order, and made weak magnets' moments several times too large. Its competing phases and elements may have used any of our builds. Put on one zero, their energies agreed within 0.13 meV per atom in nine of ten, but about one magnetic run in fifty ended in another state."}, "notes": ["The moments are spins alone, and a site's is that within a sphere whose radius is about 0.4 of its atom's shortest bond.", "r²SCAN+rVV10 can give a metal moments that are too large, or that the real one lacks, and can choose the wrong order."], "caution": "Some of these results are doubtful; see the notes after them.", "values": {"magnetic_order": "ferromagnetic", "kind_of_order_is_decided_in_this_method": false, "net_moment_μB_per_formula_unit": 0.52, "magnetisation_T": 0.053, "site_moments_μB": {"Pd": 0.16, "As": 0.12}, "spin_polarisation_at_fermi_level_percent": -39, "list_of_orders": [{"order": "parallel spins", "energy_meV_per_magnetic_atom": 0}, {"order": "spins opposed in half of the Pd–Pd pairs at 2.91 Å and none at 6.38 Å", "energy_meV_per_magnetic_atom": 16.0}, {"order": "spins opposed in half of the Pd–Pd pairs at 2.91 Å and half at 6.38 Å", "energy_meV_per_magnetic_atom": 17.2}, {"order": "no moments", "energy_meV_per_magnetic_atom": 37}]}, "structure": {"cell": {"a": 5.816, "b": 7.82, "c": 10.07}, "sites": [["Rb", "4b", 0.25, 0.1483, 0], ["K", "4b", 0.25, 0.1511, 0.3413], ["Pd", "4a", 0, 0, 0.6656], ["As", "4b", 0.25, 0.2492, 0.6718]], "relaxed_in": "r²SCAN+rVV10", "starting_structure": "a calculated one from the Open Quantum Materials Database"}, "ground_state": {"method": "r²SCAN+rVV10", "program": "dft", "energy_above_hull_meV_per_atom": 5}, "notes_on_the_results": {"notes": ["By their coarse meshes of k-points, the list's energies can be several meV off.", "The polarisation is averaged over about 0.1 eV, and is negative since it favours the minority spin.", "The magnetic order is undecided, since a rougher run with opposed spins, which are slight within the atomic spheres, ended near or below parallel spins and wasn't followed up. The values are for the lowest of the other states.", "No state is clearly lower than this one, of those found from 11 collinear starts. The list's distances and energies, per Pd, are from rougher runs with fewer k-points, on the structure relaxed from parallel spins. With the two compared states relaxed and with the full k-points, the best other state, which has no moments, lies 29 meV per Pd higher. An order that turns over less often, as with two layers up and two down, or unevenly, as with one spin in four, lies closer to parallel spins, at +14.0 meV per Pd with the full k-points, but isn't counted as the best other state. At least one more order whose period is longer than the shortest in its direction lies closer too, and isn't counted either. One rougher run, whose opposed spins are slight within the atomic spheres, ended 2.0 meV per Pd above parallel spins, and isn't counted among the other states. So parallel spins may lead by less or not at all."]}}